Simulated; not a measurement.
{"formula": "RbNaNpO4", "space_group": "I4mm", "property": "band gap", "method": {"name": "HSE06, without phonons or spin–orbit coupling", "program": "dft", "known_error": "We have no test on such magnets, and in our tests on four magnetic dioxides of actinides HSE06 missed the measured gap by 0.3 eV on average."}, "notes": ["Whether the gap is direct is judged in the zone of the magnetic cell, which is twice as large as the crystal's primitive cell and folds its bands.", "Spin–orbit coupling, which is left out, splits a partly filled f shell, and may change this gap markedly.", "The remaining notes are on the crystal's structure and ground state.", "A partly filled 5f shell has several states in r²SCAN, and a calculation can end in one that is up to 0.1 eV per atom above the lowest, with another gap and another ranking of the magnetic orders.", "The ground state's moments on neptunium are the spins alone, without the orbital moments that spin–orbit coupling brings. The real moments on neptunium, and their order, may be quite different, or they may vanish.", "r²SCAN puts the filled 5f levels of neptunium too high and the empty ones too low, so the real gap may be much wider than r²SCAN's, as it was by 1.5 to 2 eV in our tests of three dioxides.", "r²SCAN can choose the wrong magnetic order, or give one to a crystal that really has none."], "values": {"band_gap_eV": 3.64, "gap_type": "direct", "least_direct_gap_eV": 3.64, "band_gap_with_spin_orbit_eV": null}, "structure": {"cell": {"a": 4.321, "c": 13.677}, "sites": [["Rb", "2a", 0, 0, 0], ["Na", "2a", 0, 0, 0.2667], ["Np", "2a", 0, 0, 0.6623], ["O", "2a", 0, 0, 0.5243], ["O", "2a", 0, 0, 0.7997], ["O", "4b", 0, 0.5, 0.1664]], "relaxed_in": "r²SCAN", "starting_structure": "a calculated one from the Alexandria database"}, "ground_state": {"method": "r²SCAN", "program": "dft", "energy_above_hull_meV_per_atom": 65, "band_gap_eV": 1.63, "band_gap_with_spin_orbit_eV": 1.11, "magnetic_order": "antiferromagnetic"}, "notes_on_the_results": {"notes": ["HSE06 with spin–orbit coupling isn't set up here for magnets. The change that the coupling makes in r²SCAN would leave a gap of 3.12 eV, but what it does to this partly filled shell there needn't hold in HSE06."]}, "run_times": {"this_property": ["HSE06 single point with band energies, 2 runs (14 atoms, 36 k-points, bands at 3 k-points, spin-polarised): 92 s to 3.4 min each on 16 vCPUs.", "PBEsol+U single point, 2 runs (14 atoms, 3×3×3 k-mesh, spin-polarised): 12 to 18 s each on 4 vCPUs (AMD EPYC).", "PBEsol+U search for the lowest filling of the orbitals (14 atoms, 3×3×3 k-mesh, spin-polarised, light settings): 10 s on 4 vCPUs (AMD EPYC).", "Together these used 81 vCPU-minutes."]}}